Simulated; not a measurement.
{"formula": "Pb3MnBr8", "space_group": "C222", "property": "Bader charges", "method": {"name": "r²SCAN+U+rVV10 (U = 1.7 eV on Mn), with Bader's analysis of the density", "program": "our DFT code", "known_error": "In our tests on over 100 crystals, our DFT code's and VASP's mean charges of an element differed by 0.01 e in the median, and by about 0.3 e at most, in perchlorates, where our DFT code's match a calculation with all the electrons."}, "notes": ["A Bader charge is not an oxidation state: in a salt it's usually smaller, and in an alloy it also counts how the atoms share the space.", "Our own script averages the atoms' charges, and gives any maximum of the density on a bond between two like atoms of a non-metal or metalloid to those atoms.", "The values leave out spin–orbit coupling.", "The remaining notes are on the crystal's structure and ground state.", "In our tests on five chlorides and bromides, the gap in r²SCAN with a U was up to 1.5 eV too narrow.", "With spin–orbit coupling a gap in r²SCAN+U+rVV10 is usually too narrow, so it needn't be nearer the real one than the gap without.", "r²SCAN+U+rVV10 can choose the wrong magnetic order, or give one to a crystal that really has none."], "caution": "The crystal's structure or ground state is in some doubt; see the notes after the results.", "values": {"mean_charges_e": {"Pb": 1.2, "Mn": 1.35, "Br": -0.62}, "mean_basin_volumes_Å3": {"Pb": 25.1, "Mn": 12.5, "Br": 40.1}}, "structure": {"cell": {"a": 8.373, "b": 11.845, "c": 8.491}, "sites": [["Pb", "2a", 0, 0, 0], ["Pb", "4k", 0.25, 0.25, 0.746], ["Mn", "2d", 0, 0, 0.5], ["Br", "4g", 0, 0.2565, 0], ["Br", "4h", 0, 0.2276, 0.5], ["Br", "8l", 0.2335, -0.004, 0.7253]], "relaxed_in": "r²SCAN+U+rVV10 (U = 1.7 eV on Mn)", "starting_structure": "a calculated one from the Alexandria database"}, "ground_state": {"method": "r²SCAN+U+rVV10", "program": "our DFT code", "energy_above_hull_meV_per_atom": 60, "magnetic_order": "ferromagnetic", "kind_of_order_is_decided_in_this_method": false}, "notes_on_the_results": {"notes": ["The basins leave out 3% of the cell, where the density is under 0.001 electrons per bohr³.", "The remaining notes are on the crystal's structure and ground state.", "The magnetic order is undecided, since the lowest states are too close to rank with confidence. The spins lie 7.3 Å or more apart and hardly couple, so they would be paramagnetic at all but the lowest temperatures."]}, "run_times": {"this_property": ["Our DFT code, r²SCAN+U+rVV10 single point with Bader charges (12 atoms, 128 k-points, spin-polarised): 61 s on 16 vCPUs (Intel Xeon)."]}}